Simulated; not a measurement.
{"formula": "K2UMoO6(IO3)2", "space_group": "P2_1/c", "property": "band gap", "method": {"name": "HSE06, without phonons or spin–orbit coupling, but for the values that name the coupling", "program": "dft", "known_error": ""}, "notes": ["Coordinates of k are in the reciprocal axes of the conventional cell."], "caution": "The crystal's structure or ground state is in some doubt; see the notes after the results.", "values": {"band_gap_eV": 3.88, "gap_type": "direct", "valence_top_at": "Γ", "conduction_bottom_at": "Γ", "least_direct_gap_eV": 3.88, "band_gap_with_spin_orbit_eV": 3.66}, "structure": {"cell": {"a": 11.365, "b": 7.323, "c": 15.844, "beta": 107.73}, "sites": [["K", "4e", -0.0003, 0.2453, 0.0465], ["K", "4e", 0.2415, 0.2415, 0.8578], ["U", "4e", 0.3303, 0.5082, 0.6419], ["Mo", "4e", 0.4199, 0.7467, 0.447], ["I", "4e", 0.0945, 0.7165, 0.73], ["I", "4e", 0.3221, 0.0132, 0.6104], ["O", "4e", 0.0062, 0.6145, 0.7948], ["O", "4e", 0.0112, 0.1859, 0.879], ["O", "4e", 0.1864, 0.018, 0.5163], ["O", "4e", 0.1957, 0.5028, 0.5462], ["O", "4e", 0.1988, 0.5218, 0.7314], ["O", "4e", 0.2813, 0.6801, 0.1696], ["O", "4e", 0.2823, 0.2002, 0.6738], ["O", "4e", 0.3022, 0.6215, 0.3756], ["O", "4e", 0.3923, 0.5243, 0.9241], ["O", "4e", 0.4182, 0.7048, 0.5594], ["O", "4e", 0.4308, 0.1865, 0.0662], ["O", "4e", 0.4657, 0.5132, 0.7365]], "relaxed_in": "r²SCAN", "starting_structure": "a measured one from the Crystallography Open Database"}, "ground_state": {"method": "r²SCAN", "program": "dft", "energy_above_hull_meV_per_atom": 0, "band_gap_eV": 2.44, "band_gap_with_spin_orbit_eV": 2.23, "magnetic_order": "none"}, "notes_on_the_results": {"notes": ["The conduction bands are as low at the zone-boundary point k = (0.5, 0, 0), to within 0.01 eV.", "A uranyl group also absorbs light from about 2.5 eV (Skrodzki et al., 2018, Sci. Rep. 8, 11629), by an excitation within the group, which a band gap leaves out.", "HSE06 with spin–orbit coupling gave no result. By the plan of the DFT code, the quick way to the hybrid's levels with spin–orbit coupling needs more memory than this cell's run had here, and no run with more gave a result. Another build or program may need far less.", "The gap with spin–orbit coupling is HSE06's, less the 0.22 eV that the coupling takes from the gap in r²SCAN on this structure.", "The remaining notes are on the crystal's structure and ground state.", "The ground state's band edges weren't searched for again with spin–orbit coupling, so its gap with that may be too wide."]}, "run_times": {"this_property": ["HSE06 single point with band energies, 2 runs (72 atoms, 4 k-points): 5.0 min (bands at 1 k-point) and 8.2 min (bands at 6 k-points) on 32 vCPUs.", "The DFT code, check of an input that wasn't run, unfinished: 53 s on 32 vCPUs (Intel Xeon).", "r²SCAN+SOC single point with band energies (72 atoms, 8 k-points, with a search for the band edges over many further k-points): 57 s on 16 vCPUs (AMD EPYC).", "Together these used 7.7 vCPU-hours.", "Of these, the runs added for a study of the band edges with spin–orbit coupling (methods run: r²SCAN+SOC) used 15 vCPU-minutes.", "A calculation may also rest on runs that weren't added for it."]}}